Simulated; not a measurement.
{"formula": "Ba2BiTaO6", "space_group": "C2/m", "property": "vacancy", "of": {"defect": "Ba vacancy", "charge": 0}, "method": {"name": "r²SCAN supercell, relaxed in a fixed cell", "program": "dft", "known_error": "In 25 pure metals the vacancy's energy was 0.3 eV from the measured one on average and up to 1.1 eV off, and five vacancies other than O's in compounds with a gap were 0.2 to 1.1 eV too low; no alloy or metallic compound was checked, and of magnetic compounds only two oxides, whose O vacancies were 0.3 and 0.9 eV too high."}, "notes": ["It is in a supercell of 60 atoms that repeats every 10.5 Å.", "In the compound the chemical potential of Ba is at most its element's, and wherever it is lower, the vacancy costs less by as much.", "Only the neutral defect was calculated, though in a crystal with a gap a charged one may cost less.", "The values leave out spin–orbit coupling.", "The remaining notes are on the crystal's structure and ground state.", "With spin–orbit coupling a gap in r²SCAN is usually too narrow, so it needn't be nearer the real one than the gap without."], "caution": "Some of these results are doubtful; see the notes after them.", "values": {"formation_energy_with_its_atom_put_in_its_element_eV": 6.83, "the_same_with_no_atom_moved_eV": 8.37, "element_as": "bcc Ba (space group Im-3m)", "change_of_net_moment_muB": 0.0}, "structure": {"cell": {"a": 10.462, "b": 6.046, "c": 6.11, "beta": 125.29}, "sites": [["Ba", "4i", 0.2488, 0, 0.7442], ["Bi", "2a", 0, 0, 0], ["Ta", "2d", 0, 0.5, 0.5], ["O", "4i", 0.2712, 0, 0.2073], ["O", "8j", 0.0347, 0.2678, 0.3073]], "relaxed_in": "r²SCAN", "starting_structure": "a calculated one from the Materials Project"}, "ground_state": {"method": "r²SCAN", "program": "dft", "energy_above_hull_meV_per_atom": 10, "magnetic_order": "none"}, "notes_on_the_results": {"notes": ["In the unrelaxed cell, electrons or holes crowd the bands, for which our own rough estimate has taken 0.32 eV off. Without such corrections, relaxing gains 1.87 eV.", "Relaxing moves the nearest atoms: 9 O by 0.08 to 0.51 Å outwards. The distances that shorten by 0.4 Å or more, to under 3.6 Å, are 1 Ba–O from 3.42 to 2.84 Å and 2 Ba–O from 3.30 to 2.88 Å.", "The crystal's gap in r²SCAN is 2.84 eV, and the vacancy leaves 2.0 empty states about 0.3 eV above the valence band.", "Many real oxides, nitrides and halides trap a hole on one or two anions beside a cation's vacancy, and a functional without exact exchange tends to spread it. So such a vacancy's empty levels may lie much deeper in the gap, and nothing here shows that it is a shallow acceptor.", "One Bi lies 7.1 Å away, about as far as the supercell reaches, yet its bond to one O, which is 5.2 Å from the defect, goes from 2.34 to 2.19 Å. So the distortion may be that of the defect and its copies together, and a lone one's may differ. A learned potential (PET-OMat) gave DFT its first guess, and found no other low minimum by pushing the atoms around this vacancy. From the undistorted crystal, DFT reached the same energy. Four further starting structures for DFT had a new bond between two of the vacancy's anions. Those gave no clearly lower form. Also relaxed: the same site from a starting structure with bonded anions, 1.13 eV higher (its largest move is O's 2.18 Å and its shortest new contact is O–O at 1.50 Å); the same site from a starting structure with bonded anions, 1.23 eV higher (its largest move is O's 0.77 Å and its shortest new contact is O–O at 1.53 Å); the same site from a starting structure with bonded anions, 1.35 eV higher (its largest move is O's 0.98 Å and its shortest new contact is O–O at 1.52 Å); the same site from a starting structure with bonded anions, 1.40 eV higher.", "The remaining notes are on the crystal's structure and ground state.", "Without spin–orbit coupling, a wide gap in r²SCAN of an oxide of Bi is typically within about 10% of the measured edge of absorption."]}, "run_times": {"this_property": ["The learned potential PET-OMat, relaxations of a supercell with a vacancy (59 atoms, 1 defect position): 62 s on 16 vCPUs (AMD EPYC).", "r²SCAN relaxation in a fixed cell, 11 runs (6 k-points): from 26 s (60 atoms, 7 steps) to 62 s (59 atoms, 19 steps) on 16 vCPUs, summing to 7.2 min.", "r²SCAN single point, 20 runs: from 21 s (59 atoms, 6 k-points, spin-polarised) to 93 s (59 atoms, 3×3×3 k-mesh, spin-polarised) on 16 vCPUs (AMD EPYC), summing to 9.8 min.", "r²SCAN single point, 2 runs (10 atoms): 8 s (36 k-points) and 14 s (162 k-points) on 4 vCPUs (AMD EPYC).", "Together these used 4.9 vCPU-hours.", "Its runs, timed or not, include those on the perfect crystal, but not any shared ones behind its element's energy."]}}